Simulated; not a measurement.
{"formula": "Na3BaSr2Bi3", "space_group": "Amm2", "property": "spin–orbit splittings at the band edges", "method": {"name": "r²SCAN with spin–orbit coupling", "program": "dft", "known_error": "In our tests on 11 semiconductors with no atom heavier than tellurium, r²SCAN's split-off energies were typically 5% under the measured ones (in Carrier and Wei, arXiv:cond-mat/0403409), while its gaps are usually too narrow, and its spin splittings have had only one test against measurement (Sakano et al., arXiv:1205.3005)."}, "notes": ["The bands, and so the gap, were made self-consistent with spin–orbit coupling, with no atom moved.", "The remaining notes are on the crystal's structure and ground state.", "The ground state's two gaps alone don't show whether spin–orbit coupling has inverted the bands.", "Without spin–orbit coupling, the gap in r²SCAN+rVV10 of a compound of Pb, Bi or Po can be far wider than the real one, as it is in PbTe and Bi₂Te₃.", "With spin–orbit coupling a gap in r²SCAN+rVV10 is usually too narrow, unless the bands are inverted, so it needn't be nearer the real one than the gap without."], "caution": "Some of these results are doubtful; see the notes after them.", "structure": {"cell": {"a": 4.996, "b": 14.738, "c": 8.337}, "sites": [["Na", "2a", 0, 0, 0], ["Na", "4d", 0, 0.1205, 0.3601], ["Ba", "2b", 0.5, 0, 0.6648], ["Sr", "4e", 0.5, 0.2086, 0.0348], ["Bi", "2b", 0.5, 0, 0.2338], ["Bi", "4d", 0, 0.1712, 0.7437]], "relaxed_in": "r²SCAN+rVV10", "starting_structure": "a calculated one from the Open Quantum Materials Database"}, "values": {"r²SCAN_gap_without_the_coupling_eV": 0.95, "r²SCAN_gap_with_the_coupling_eV": 0.51, "valence_top_at": "Γ", "conduction_bottom_at": "Γ", "valence_spin_splitting_meV": 0, "valence_spin_splitting_coefficient_α_eV_Å": 0.33, "conduction_spin_splitting_meV": 0, "conduction_spin_splitting_coefficient_α_eV_Å": 0.13}, "ground_state": {"method": "r²SCAN+rVV10", "program": "dft", "energy_above_hull_meV_per_atom": 1, "magnetic_order": "none"}, "notes_on_the_results": {"notes": ["In so narrow a gap the coupling may have inverted the bands, which this calculation doesn't check.", "Without the coupling, the valence edge at Γ has three levels within 181 meV. With it, the second pair of levels there lies 132 meV lower than the first, and the third 702 meV lower. The closest fit to one threefold level has a split-off energy of 623 meV. That doesn't count as a value, since without the coupling another level lies only 151 meV beyond them, and may be among those pairs.", "Without the coupling, the conduction edge isn't a threefold level that lies clear of the other bands, so it gets no split-off energy.", "Spins at the valence edge: the band's two branches lie within 1 meV of each other. Near Γ they part by 2αk, with a linear coefficient α of 0.33 eV Å along [1 0 0], 0.11 along [0 1 0], and next to nothing at right angles to both. The spins keep mostly to one axis, along [0 1 0]. Their component along it makes up 98% of their squared length, with each direction of k weighted by its splitting squared. But the spin–orbit field that splits the branches keeps less to one axis than the spins do, since they follow it more fully along some axes than along others. The field's share, which is the largest α² over the sum of α² along α's three principal axes, is 90%, and counts as the overall share. Rashba's pattern makes up 64% of the spins' squared length, with the same weights.", "Spins at the conduction edge: the band's two branches lie within 1 meV of each other. Near Γ they part by 2αk, with a linear coefficient α of 0.13 eV Å across [0 0 1] and next to nothing along it. The spins circle round the point at right angles to k, in Rashba's pattern. Their component along any one axis makes up at most 58% of their squared length, with each direction of k weighted by its splitting squared. Rashba's pattern makes up 99% of the spins' squared length, with the same weights."]}, "run_times": {"this_property": ["r²SCAN single point, 2 runs (9 atoms): 13 s (32 k-points) and 27 s (120 k-points) on 4 vCPUs (Intel Xeon).", "r²SCAN single point with band energies (9 atoms, 80 k-points, bands at 96 k-points): 14 s on 16 vCPUs (Intel Xeon).", "r²SCAN single point with band energies (9 atoms, 80 k-points, bands at 4 k-points): 19 s on 4 vCPUs (Intel Xeon).", "r²SCAN+SOC single point with band energies (9 atoms, 48 k-points, with a search for the band edges over many further k-points): 79 s on 16 vCPUs (Intel Xeon).", "Together these used 29 vCPU-minutes."]}}